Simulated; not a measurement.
{"formula": "BaZrN2", "space_group": "P4/nmm", "property": "point defect", "of": {"defect": "Nb on Zr's site"}, "method": {"name": "DD-RSH-CAM supercell at one k-point, with the atoms held where r²SCAN left them after a search in PBEsol, and corrected for its size", "program": "VASP 6.6.1, with our DFT code for the band gap and the permittivities, and pydefect 0.10.1 for the correction", "known_error": "Seventeen donors' levels were 0.19 eV from measured ones on average, but the six deeper than 0.1 eV were 0.4 off and the worst 1.7."}, "notes": ["Charges from +1 to −1 were calculated, in a supercell of 64 atoms whose images lie 11.8 Å apart. There, at one mean-value k-point, away from Γ, VASP relaxed eight defect structures with PBEsol, and then, with r²SCAN, the best at each charge that the defect held. A relaxation stops, often at its first step in the second functional, once it is predicted to gain under 4 meV more in the first or 8 meV in the second, and that gain is counted. One that runs out of steps may have up to 50 meV left. The size correction (after Kumagai and Oba) uses a static permittivity of 22 to 34 by axis.", "The remaining notes are on the crystal's structure and ground state.", "The gap in r²SCAN is typically 20 to 30% too narrow, by our tests."], "caution": "Some of these results are doubtful; see the notes after them.", "structure": {"origin_choice": 2, "cell": {"a": 4.17, "c": 8.404}, "sites": [["Ba", "2c", 0.25, 0.25, 0.3481], ["Zr", "2c", 0.25, 0.25, 0.9124], ["N", "2a", 0.75, 0.25, 0], ["N", "2c", 0.25, 0.25, 0.6755]], "relaxed_in": "r²SCAN", "starting_structure": "a calculated one from the Materials Project"}, "values": {"stable_charges": null, "transition_levels": null}, "ground_state": {"method": "r²SCAN", "program": "our DFT code", "energy_above_hull_meV_per_atom": 0, "magnetic_order": "none"}, "notes_on_the_results": {"notes": ["VASP then ran DD-RSH-CAM on two of the defect's structures and on the perfect cell, with the atoms held. Those are the states that were stable in r²SCAN or might become so, and the hybrid hasn't tested any other charge. The valence-band top is the perfect cell's highest level, moved by r²SCAN's step from its k-point to the true top, and the gap of 2.4 eV is DD-RSH-CAM's by our DFT code. DD-RSH-CAM's share of exact exchange falls from 100% at short range to 15% at long range, which is the inverse of the crystal's electronic permittivity, and is half way between at 0.4 Å. Where a band edge is made of d levels whose shell isn't full, DD-RSH-CAM's gap can be far too wide: by 1 to 3 eV in the monoxides from MnO to NiO (Liu et al., 2020, J. Phys.: Condens. Matter 32, 015502). In our tests it is 0.7 eV too wide in TiO₂, whose shell is empty, and in LiCoO₂, whose cobalt has no moment, it is 6.5 eV where HSE06 gives 4.2.", "Its levels in DD-RSH-CAM aren't settled, since at a charge of 0 a carrier has a wide orbital, which in so small a cell gains up to 0.3 eV too much by exchange with itself.", "Counting from the valence-band top, the study from r²SCAN's energies, in HSE06's gap of 2.1 eV, has (+1/0) shallow, under 0.01 eV from the conduction-band bottom by a hydrogen-like model.", "These further numbers aren't settled. By DD-RSH-CAM's own states, at +1 and 0, (+1/0) lies 0.06 eV below the conduction-band bottom. The energy of so spread an electron depends on the cell. At its one k-point, the perfect crystal's lowest empty level lies 0.49 eV above the conduction-band bottom, and the electron gains up to 0.25 eV by exchange with itself.", "The remaining notes are on the crystal's structure and ground state.", "Learned potentials relaxed some other structures of this formula and put them higher, and DFT didn't calculate them, so one may still be lower."]}, "run_times": {"this_property": ["Our DFT code, r²SCAN DFPT permittivity and Born charges with their ground state (8 atoms, 144 k-points, further k-points of its own for the field's response): 12 s on 16 vCPUs (AMD EPYC).", "Our DFT code, RPA@r²SCAN dielectric matrix at one q-point with its ground state (8 atoms, 4 k-points, 1,312 empty bands, 150 eV screening cutoff): 13 s on 16 vCPUs (AMD EPYC).", "Our DFT code, DD-RSH-CAM single point (8 atoms, 128 k-points): 30 s on 16 vCPUs (AMD EPYC).", "Our DFT code, DD-RSH-CAM's screened stand-in single point with band energies (8 atoms, 128 k-points, bands at 1 k-point): 50 s on 16 vCPUs (AMD EPYC).", "Our DFT code, r²SCAN single point (8 atoms, 64 k-points): 3 s on 4 vCPUs (Intel Xeon 6975P-C).", "Our DFT code, HSE06 single point with band energies (8 atoms, 128 k-points, bands at 1 k-point): 24 s on 16 vCPUs (AMD EPYC).", "Our DFT code, r²SCAN single point with band energies (8 atoms, 128 k-points, bands at 4 k-points): 4 s on 4 vCPUs (Intel Xeon 6975P-C).", "Our DFT code, r²SCAN DFPT Γ-point phonons, permittivity and Born charges with their ground state (8 atoms, 144 k-points, further k-points of its own for the field's response): 68 s on 4 vCPUs (Intel Xeon 6975P-C).", "pydefect, finite-size charge corrections, 8 runs: 2 s each on 4 vCPUs, summing to 16 s.", "Its runs, timed or not, include those on the perfect crystal, and the semilocal search for the defect's structures."]}}